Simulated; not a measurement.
{"formula": "K2GdF5", "space_group": "Pnma", "property": "infrared spectrum", "method": {"name": "r²SCAN, from the harmonic vibrations at Γ and the Born charges, with those charges from Berry phases, and with the electronic permittivity in HSE06", "program": "dft", "known_error": "In our tests of r²SCAN on 200 measured infrared and Raman lines of 41 crystals, half of the frequencies were within 1.6% and nine in ten within 7%, soft ones worst, but no intensity was compared with a measurement; none of those tests was on a magnet."}, "notes": ["In our tests HSE06's electronic permittivity was 5% below the measured one in MnO, and 7 to 25% below PBEsol+U's in four oxides.", "By symmetry, the optical modes are 14Ag + 10B1g + 14B2g + 10B3g, seen in Raman spectra alone; 13B1u + 9B2u + 13B3u, seen in infrared spectra alone; and 10Au, seen in neither.", "Only a few kinds of bond are examined in naming a mode's motion, so it may also stretch others.", "The lines are at their harmonic, transverse frequencies. Stability away from Γ wasn't calculated. Intensities are areas, averaged over directions and for a mole of the formula as it's written. A relative one has the largest as 100, and is null where symmetry forbids the line. Brackets give the direction of the field that is absorbed. Only the main shares of the kinetic energy are given.", "The remaining notes are on the crystal's structure and ground state.", "The gap of a halide in r²SCAN is typically 25 to 35% too narrow, by our tests.", "r²SCAN can choose the wrong magnetic order, or give one to a crystal that really has none."], "caution": "Some of these results are doubtful; see the notes after them.", "structure": {"cell": {"a": 10.749, "b": 7.357, "c": 6.59}, "sites": [["K", "8d", 0.1711, 0.0035, 0.0341], ["Gd", "4c", 0.0034, 0.25, 0.5665], ["F", "4c", 0.0111, 0.25, 0.9037], ["F", "4c", 0.17, 0.25, 0.3652], ["F", "4c", 0.303, 0.25, 0.8344], ["F", "8d", 0.079, 0.5343, 0.6493]], "relaxed_in": "r²SCAN", "starting_structure": "a calculated one from the Materials Project"}, "values": {"infrared_active_lines": 35, "strongest_line_cm-1": 341, "its_intensity_km_per_mol": 220, "total_intensity_km_per_mol": 1610, "highest_polar_longitudinal_frequency_cm-1": 444, "lines": [{"frequency_cm-1": 54, "symmetry": "B3u (∥ a)", "relative_intensity": 0, "raman_active": false, "kinetic_energy": "Gd 65%, F 28%"}, {"frequency_cm-1": 56, "symmetry": "Au", "relative_intensity": null, "raman_active": false, "kinetic_energy": "Gd 75%, F 22%"}, {"frequency_cm-1": 61, "symmetry": "B1u (∥ c)", "relative_intensity": 1, "raman_active": false, "kinetic_energy": "Gd 66%, F 28%"}, {"frequency_cm-1": 67, "symmetry": "B2g", "relative_intensity": null, "raman_active": true, "kinetic_energy": "Gd 69%, F 22%"}, {"frequency_cm-1": 68, "symmetry": "B1g", "relative_intensity": null, "raman_active": true, "kinetic_energy": "K 83%, F 17%"}, {"frequency_cm-1": 71, "symmetry": "Ag", "relative_intensity": null, "raman_active": true, "kinetic_energy": "K 52%, F 40%"}, {"frequency_cm-1": 72, "symmetry": "Au", "relative_intensity": null, "raman_active": false, "kinetic_energy": "K 88%"}, {"frequency_cm-1": 78, "symmetry": "B3g", "relative_intensity": null, "raman_active": true, "kinetic_energy": "K 72%, F 27%"}, {"frequency_cm-1": 94, "symmetry": "Ag", "relative_intensity": null, "raman_active": true, "kinetic_energy": "Gd 67%, F 21%"}, {"frequency_cm-1": 94, "symmetry": "B2u (∥ b)", "relative_intensity": 0, "raman_active": false, "kinetic_energy": "K 67%, Gd 27%"}, {"frequency_cm-1": 102, "symmetry": "B2g", "relative_intensity": null, "raman_active": true, "kinetic_energy": "Gd 66%, F 33%"}, {"frequency_cm-1": 103, "symmetry": "B3g", "relative_intensity": null, "raman_active": true, "kinetic_energy": "K 51%, F 41%"}, {"frequency_cm-1": 104, "symmetry": "Ag", "relative_intensity": null, "raman_active": true, "kinetic_energy": "Gd 76%, F 20%"}, {"frequency_cm-1": 106, "symmetry": "B1g", "relative_intensity": null, "raman_active": true, "kinetic_energy": "F 62%, K 38%"}, {"frequency_cm-1": 108, "symmetry": "B2u (∥ b)", "relative_intensity": 3, "raman_active": false, "kinetic_energy": "F 81%, K 18%"}, {"frequency_cm-1": 110, "symmetry": "Au", "relative_intensity": null, "raman_active": false, "kinetic_energy": "F 81%, K 18%"}, {"frequency_cm-1": 116, "symmetry": "B1u (∥ c)", "relative_intensity": 17, "raman_active": false, "kinetic_energy": "K 79%"}, {"frequency_cm-1": 120, "symmetry": "B3u (∥ a)", "relative_intensity": 20, "raman_active": false, "kinetic_energy": "K 47%, F 44%"}, {"frequency_cm-1": 122, "symmetry": "B2u (∥ b)", "relative_intensity": 2, "raman_active": false, "kinetic_energy": "K 85%"}, {"frequency_cm-1": 124, "symmetry": "B1u (∥ c)", "relative_intensity": 1, "raman_active": false, "kinetic_energy": "K 80%"}, {"frequency_cm-1": 124, "symmetry": "Au", "relative_intensity": null, "raman_active": false, "kinetic_energy": "K 95%"}, {"frequency_cm-1": 125, "symmetry": "B2g", "relative_intensity": null, "raman_active": true, "kinetic_energy": "F 73%, K 17%"}, {"frequency_cm-1": 126, "symmetry": "B3g", "relative_intensity": null, "raman_active": true, "kinetic_energy": "F 55%, K 28%, Gd 17%"}, {"frequency_cm-1": 129, "symmetry": "Ag", "relative_intensity": null, "raman_active": true, "kinetic_energy": "K 50%, F 48%"}, {"frequency_cm-1": 134, "symmetry": "B2g", "relative_intensity": null, "raman_active": true, "kinetic_energy": "K 67%, F 22%"}, {"frequency_cm-1": 136, "symmetry": "B1g", "relative_intensity": null, "raman_active": true, "kinetic_energy": "K 96%"}, {"frequency_cm-1": 137, "symmetry": "Au", "relative_intensity": null, "raman_active": false, "kinetic_energy": "K 82%"}, {"frequency_cm-1": 137, "symmetry": "B3g", "relative_intensity": null, "raman_active": true, "kinetic_energy": "K 57%, F 37%"}, {"frequency_cm-1": 138, "symmetry": "B3u (∥ a)", "relative_intensity": 0, "raman_active": false, "kinetic_energy": "K 78%, F 19%"}, {"frequency_cm-1": 144, "symmetry": "B2u (∥ b)", "relative_intensity": 21, "raman_active": false, "kinetic_energy": "K 57%, F 33%"}, {"frequency_cm-1": 144, "symmetry": "B1g", "relative_intensity": null, "raman_active": true, "kinetic_energy": "F 47%, K 39%"}, {"frequency_cm-1": 152, "symmetry": "B1g", "relative_intensity": null, "raman_active": true, "kinetic_energy": "F 39%, K 34%, Gd 27%"}, {"frequency_cm-1": 152, "symmetry": "B2g", "relative_intensity": null, "raman_active": true, "kinetic_energy": "K 71%, F 26%"}, {"frequency_cm-1": 156, "symmetry": "Ag", "relative_intensity": null, "raman_active": true, "kinetic_energy": "K 91%"}, {"frequency_cm-1": 156, "symmetry": "B1u (∥ c)", "relative_intensity": 5, "raman_active": false, "kinetic_energy": "F 71%, K 24%"}, {"frequency_cm-1": 161, "symmetry": "Ag", "relative_intensity": null, "raman_active": true, "kinetic_energy": "K 64%, F 24%"}, {"frequency_cm-1": 165, "symmetry": "Au", "relative_intensity": null, "raman_active": false, "kinetic_energy": "F 92%"}, {"frequency_cm-1": 165, "symmetry": "B1u (∥ c)", "relative_intensity": 12, "raman_active": false, "kinetic_energy": "F 60%, K 39%"}, {"frequency_cm-1": 167, "symmetry": "B3g", "relative_intensity": null, "raman_active": true, "kinetic_energy": "K 50%, F 47%"}, {"frequency_cm-1": 168, "symmetry": "B3u (∥ a)", "relative_intensity": 0, "raman_active": false, "kinetic_energy": "F 78%"}, {"frequency_cm-1": 172, "symmetry": "B2g", "relative_intensity": null, "raman_active": true, "kinetic_energy": "F 57%, K 37%"}, {"frequency_cm-1": 176, "symmetry": "B1g", "relative_intensity": null, "raman_active": true, "kinetic_energy": "F 64%, Gd 31%"}, {"frequency_cm-1": 179, "symmetry": "Ag", "relative_intensity": null, "raman_active": true, "kinetic_energy": "F 76%, K 17%"}, {"frequency_cm-1": 185, "symmetry": "B3u (∥ a)", "relative_intensity": 49, "raman_active": false, "kinetic_energy": "F 76%, K 24%"}, {"frequency_cm-1": 185, "symmetry": "B3u (∥ a)", "relative_intensity": 2, "raman_active": false, "kinetic_energy": "K 80%, F 19%"}, {"frequency_cm-1": 187, "symmetry": "B2u (∥ b)", "relative_intensity": 38, "raman_active": false, "kinetic_energy": "F 62%, K 38%"}, {"frequency_cm-1": 191, "symmetry": "B1u (∥ c)", "relative_intensity": 25, "raman_active": false, "kinetic_energy": "F 61%, K 34%"}, {"frequency_cm-1": 192, "symmetry": "B2g", "relative_intensity": null, "raman_active": true, "kinetic_energy": "K 76%, F 20%"}, {"frequency_cm-1": 193, "symmetry": "B3g", "relative_intensity": null, "raman_active": true, "kinetic_energy": "F 48%, K 31%, Gd 21%"}, {"frequency_cm-1": 193, "symmetry": "Ag", "relative_intensity": null, "raman_active": true, "kinetic_energy": "F 96%"}, {"frequency_cm-1": 198, "symmetry": "B2u (∥ b)", "relative_intensity": 57, "raman_active": false, "kinetic_energy": "F 90%"}, {"frequency_cm-1": 205, "symmetry": "Au", "relative_intensity": null, "raman_active": false, "kinetic_energy": "F 87%"}, {"frequency_cm-1": 210, "symmetry": "B1g", "relative_intensity": null, "raman_active": true, "kinetic_energy": "F 93%"}, {"frequency_cm-1": 211, "symmetry": "B3g", "relative_intensity": null, "raman_active": true, "kinetic_energy": "F 71%, Gd 18%"}, {"frequency_cm-1": 217, "symmetry": "B2g", "relative_intensity": null, "raman_active": true, "kinetic_energy": "F 87%"}, {"frequency_cm-1": 217, "symmetry": "B3u (∥ a)", "relative_intensity": 14, "raman_active": false, "kinetic_energy": "F 64%, Gd 20%, K 16%"}, {"frequency_cm-1": 221, "symmetry": "B1u (∥ c)", "relative_intensity": 0, "raman_active": false, "kinetic_energy": "F 88%"}, {"frequency_cm-1": 231, "symmetry": "B3g", "relative_intensity": null, "raman_active": true, "kinetic_energy": "F 84%, Gd 16%"}, {"frequency_cm-1": 233, "symmetry": "B2u (∥ b)", "relative_intensity": 23, "raman_active": false, "kinetic_energy": "F 96%"}, {"frequency_cm-1": 247, "symmetry": "B1u (∥ c)", "relative_intensity": 29, "raman_active": false, "kinetic_energy": "F 89%"}, {"frequency_cm-1": 247, "symmetry": "Ag", "relative_intensity": null, "raman_active": true, "kinetic_energy": "F 88%"}, {"frequency_cm-1": 253, "symmetry": "Au", "relative_intensity": null, "raman_active": false, "kinetic_energy": "F 95%"}, {"frequency_cm-1": 255, "symmetry": "B1g", "relative_intensity": null, "raman_active": true, "kinetic_energy": "F 87%"}, {"frequency_cm-1": 258, "symmetry": "B3u (∥ a)", "relative_intensity": 9, "raman_active": false, "kinetic_energy": "F 89%"}, {"frequency_cm-1": 261, "symmetry": "B2u (∥ b)", "relative_intensity": 38, "raman_active": false, "kinetic_energy": "F 94%", "motion": "stretches Gd–F"}, {"frequency_cm-1": 266, "symmetry": "Au", "relative_intensity": null, "raman_active": false, "kinetic_energy": "F 98%", "motion": "stretches Gd–F"}, {"frequency_cm-1": 270, "symmetry": "B2g", "relative_intensity": null, "raman_active": true, "kinetic_energy": "F 94%"}, {"frequency_cm-1": 280, "symmetry": "B1u (∥ c)", "relative_intensity": 40, "raman_active": false, "kinetic_energy": "F 89%", "motion": "stretches Gd–F"}, {"frequency_cm-1": 291, "symmetry": "Ag", "relative_intensity": null, "raman_active": true, "kinetic_energy": "F 99%", "motion": "stretches Gd–F"}, {"frequency_cm-1": 291, "symmetry": "B3u (∥ a)", "relative_intensity": 58, "raman_active": false, "kinetic_energy": "F 79%, Gd 21%", "motion": "stretches Gd–F"}, {"frequency_cm-1": 307, "symmetry": "B2g", "relative_intensity": null, "raman_active": true, "kinetic_energy": "F 99%", "motion": "stretches Gd–F"}, {"frequency_cm-1": 310, "symmetry": "Au", "relative_intensity": null, "raman_active": false, "kinetic_energy": "F 93%", "motion": "stretches Gd–F"}, {"frequency_cm-1": 310, "symmetry": "B2u (∥ b)", "relative_intensity": 81, "raman_active": false, "kinetic_energy": "F 93%", "motion": "stretches Gd–F"}, {"frequency_cm-1": 313, "symmetry": "B3g", "relative_intensity": null, "raman_active": true, "kinetic_energy": "F 94%", "motion": "stretches Gd–F"}, {"frequency_cm-1": 314, "symmetry": "B1g", "relative_intensity": null, "raman_active": true, "kinetic_energy": "F 94%", "motion": "stretches Gd–F"}, {"frequency_cm-1": 319, "symmetry": "B3u (∥ a)", "relative_intensity": 56, "raman_active": false, "kinetic_energy": "F 94%", "motion": "stretches Gd–F"}, {"frequency_cm-1": 324, "symmetry": "B1u (∥ c)", "relative_intensity": 0, "raman_active": false, "kinetic_energy": "F 99%", "motion": "stretches Gd–F"}, {"frequency_cm-1": 331, "symmetry": "Ag", "relative_intensity": null, "raman_active": true, "kinetic_energy": "F 97%", "motion": "stretches Gd–F"}, {"frequency_cm-1": 334, "symmetry": "Ag", "relative_intensity": null, "raman_active": true, "kinetic_energy": "F 91%", "motion": "stretches Gd–F"}, {"frequency_cm-1": 334, "symmetry": "B2g", "relative_intensity": null, "raman_active": true, "kinetic_energy": "F 84%, Gd 15%", "motion": "stretches Gd–F"}, {"frequency_cm-1": 341, "symmetry": "B1u (∥ c)", "relative_intensity": 100, "raman_active": false, "kinetic_energy": "F 88%", "motion": "stretches Gd–F"}, {"frequency_cm-1": 344, "symmetry": "B3u (∥ a)", "relative_intensity": 22, "raman_active": false, "kinetic_energy": "F 87%", "motion": "stretches Gd–F"}, {"frequency_cm-1": 348, "symmetry": "B2g", "relative_intensity": null, "raman_active": true, "kinetic_energy": "F 94%", "motion": "stretches Gd–F"}, {"frequency_cm-1": 348, "symmetry": "Ag", "relative_intensity": null, "raman_active": true, "kinetic_energy": "F 89%", "motion": "stretches Gd–F"}, {"frequency_cm-1": 349, "symmetry": "B3u (∥ a)", "relative_intensity": 3, "raman_active": false, "kinetic_energy": "F 95%", "motion": "stretches Gd–F"}, {"frequency_cm-1": 352, "symmetry": "B3g", "relative_intensity": null, "raman_active": true, "kinetic_energy": "F 96%", "motion": "stretches Gd–F"}, {"frequency_cm-1": 357, "symmetry": "B2g", "relative_intensity": null, "raman_active": true, "kinetic_energy": "F 92%", "motion": "stretches Gd–F"}, {"frequency_cm-1": 358, "symmetry": "B1g", "relative_intensity": null, "raman_active": true, "kinetic_energy": "F 93%", "motion": "stretches Gd–F"}, {"frequency_cm-1": 396, "symmetry": "B1u (∥ c)", "relative_intensity": 0, "raman_active": false, "kinetic_energy": "F 77%, Gd 21%", "motion": "stretches Gd–F"}, {"frequency_cm-1": 412, "symmetry": "Ag", "relative_intensity": null, "raman_active": true, "kinetic_energy": "F 100%", "motion": "stretches Gd–F"}, {"frequency_cm-1": 422, "symmetry": "B2g", "relative_intensity": null, "raman_active": true, "kinetic_energy": "F 98%", "motion": "stretches Gd–F"}, {"frequency_cm-1": 438, "symmetry": "B3u (∥ a)", "relative_intensity": 0, "raman_active": false, "kinetic_energy": "F 99%", "motion": "stretches Gd–F"}, {"frequency_cm-1": 442, "symmetry": "B1u (∥ c)", "relative_intensity": 0, "raman_active": false, "kinetic_energy": "F 100%", "motion": "stretches Gd–F"}]}, "ground_state": {"method": "r²SCAN", "program": "dft", "energy_above_hull_meV_per_atom": 0, "magnetic_order": "antiferromagnetic", "kind_of_order_is_decided_in_this_method": false}, "notes_on_the_results": {"notes": ["The second strongest line, at 310 cm⁻¹, is 81% as strong as the strongest, so a small error could make them change places.", "The Born charges, as means over directions and each element's atoms, are 1.18 for K, 3.54 for Gd and −1.18 for F. A line's dipole needn't follow from the mean Born charges, since their principal values run from −1.69 to −0.76 for F.", "The remaining notes are on the crystal's structure and ground state.", "The magnetic order is undecided, since the lowest states are too close to rank with confidence."]}, "run_times": {"this_property": ["r²SCAN finite-difference Γ-point phonons with their ground state (32 atoms, 24 k-points, spin-polarised): 32 min on 16 vCPUs (Intel Xeon).", "r²SCAN single point with Berry-phase polarisation, 29 runs (32 atoms, 36 k-points, spin-polarised): 19 to 82 s each on 16 vCPUs, summing to 22 min.", "HSE06 single point (32 atoms, 8 k-points, spin-polarised): 2.0 min on 16 vCPUs (Intel Xeon).", "HSE06 DFPT permittivity and Born charges with their ground state (32 atoms, 8 k-points, further k-points of its own for the field's response, spin-polarised): 9.7 min on 32 vCPUs (Intel Xeon).", "Together these used 20 vCPU-hours."]}}